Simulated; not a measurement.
{"material": "amorphous Ti₅₈Ca₂₄La₁₂W₆", "nominal_atomic_percent": {"Ca": 24.0, "La": 12.0, "Ti": 58.0, "W": 6.0}, "how_its_cells_were_made": "The learned potential PET-MAD-S 1.6 cooled 6 melts of about 100 atoms (starting temperature 1700 to 2000 K) at 19 to 22 K/ps, with its pressure corrected to DFT's, to 45% of their starting temperature, and then to 300 K in a few ps. VASP, in r²SCAN at one k-point, without spin, then relaxed each glass's atoms and volume at 0 K. So fast a quench leaves more disorder than a real glass has, and the composition may really crystallise or unmix.", "caution": "Some of these results are doubtful; see the notes after them.", "cells": 6, "density": {"method": "The volume that VASP's r²SCAN gave after the learned potential's quench.", "known_error": "Against 31 measured amorphous metals it was 3% high on average, and its root-mean-square error in a change was 9%.", "g_per_cm3": 4.23}, "resistivity": {"method": "Calculated by the Kubo–Greenwood formula, in r²SCAN without spin, by our plane-wave PAW DFT code, at 500 eV on a shifted 3×3×3 mesh. The formula's delta function is broadened to a half-width of 0.1 eV at 1/e of its height. The cells' conductivities are averaged over the axes and then over the cells. The structure is VASP's relaxed one, with no thermal motion, so the temperature enters only by the Fermi function. Spin–orbit coupling, localisation beyond the cell, and a real sample's impurities, voids and surfaces are left out.", "known_error": "It narrowly missed our bar on 93 measured amorphous metals with under 40% of Mn, Fe and Co. It was about 10% low on average, and the root-mean-square error of the logarithm was 26% (32% among films), against 53% for one constant. By a split made afterwards, the 71 that are based on transition metals give 21% against 28%, with 83% of clearly different pairs in the right order, where our bar is 85%. All ten that measure over 300 µΩ cm came out at 0.4 to 0.7 of that. Only one of the 93 held nitrogen, and none was a boride or phosphide of an early transition metal.", "numerical_tests": "In tests on other cells, a 4×4×4 mesh moved seven resistivities by −2 to +7%. In PBEsol, 200 atoms moved three glasses' by about 1%, and raised a better conductor's by 19%. Our own sum on VASP's matrix elements agreed within 3% in three cells, in r²SCAN and PBEsol.", "cautions": ["Some of these results are doubtful; see the notes after them."], "at_300_k_microohm_cm": 203.0, "its_standard_error_over_the_cells": 4.0, "by_cell_microohm_cm": {"1": 209.0, "2": 184.0, "3": 210.0, "4": 209.0, "5": 197.0, "6": 210.0}, "at_other_broadenings_microohm_cm": {"0.05 eV": 205.0, "0.2 eV": 197.0, "0.4 eV": 189.0}, "notes_on_the_results": {"cautions": ["In cells 3 and 4, the program found no broadening at which the conductivity is level at 300 K.", "The ten checked alloys that were calculated at over 200 µΩ cm came out at 0.5 to 1.4 of their measured values, and mostly too low."]}}, "thermal_conductivity": {"method": "The electrons' part is from the same Kubo–Greenwood sums, in r²SCAN without spin, by our plane-wave PAW DFT code. The vibrations' part is by the harmonic theory of Allen and Feldman, in r²SCAN without spin, by our plane-wave PAW DFT code. That relaxed the atoms of cells 1 and 2 again, and found the force constants by perturbation theory, at 500 eV and Γ with the levels smeared by 0.2 eV. They were interpolated to 4×4×4 wavevectors, and the theory's delta function was given a standard deviation of 0.48 meV. The structure is frozen at every temperature. Anharmonicity and the long free paths of sound waves are left out.", "known_error": "It failed our check on 17 totals from laboratories, with a root-mean-square error of the logarithm of 44%, against 42% for a guess from one resistivity for all. Without one paper's three Fe–Sn films, whose values are indirect, those are 27 and 39%. By a split made afterwards, the seven non-magnetic ones, all bulk glasses of Zr or Pd, give 9 and 15%, but are too few to judge by. The electrons' part has the resistivity's error. In five non-magnetic glasses the vibrations' part was 0.4 to 0.8 of what the measured total leaves after the Wiedemann–Franz law. Only room temperature was compared.", "cautions": ["Some of these results are doubtful; see the notes after them."], "total_at_300_k_w_per_m_k": 4.06, "electrons_part_at_300_k_w_per_m_k": 3.64, "their_lorenz_number_v2_per_k2": 2.46e-08, "vibrations_part_at_300_k_w_per_m_k": 0.42, "total_by_temperature_w_per_m_k": {"100 K": 1.54, "150 K": 2.19, "200 K": 2.82, "250 K": 3.44, "300 K": 4.06, "400 K": 5.3, "500 K": 6.55, "600 K": 7.82}, "notes_on_the_results": {"cautions": ["In cells 1 and 2, some interpolated modes away from Γ are imaginary, and are left out."]}}, "thermopower": {"method": "The same Kubo–Greenwood sums, in r²SCAN without spin, by our plane-wave PAW DFT code.", "known_error": "It isn't converged in the mesh or the broadening, and halving or doubling that flipped its sign in about a third of 270 alloys. In three papers' nine glasses, eight of them based on Ca or Ga, its sign was right, and its root-mean-square error was 4 µV/K, against 6 for guessing zero. It didn't follow their changes with composition.", "at_300_k_microvolt_per_k": 0.4, "its_standard_error_over_the_cells": 1.0, "at_other_broadenings_microvolt_per_k": {"0.05 eV": 0.5, "0.2 eV": 0.2}}, "density_of_states": {"method": "Our sums over the same levels, in r²SCAN without spin, by our plane-wave PAW DFT code, each broadened by exp(−x²/s²) with s = 0.15 eV, and counting both spins.", "known_error": "It wasn't checked against measurements. A measured Sommerfeld coefficient is larger than the bare one, by the electrons' coupling to vibrations and spins.", "at_the_fermi_level_per_ev_and_atom": 1.2, "bare_sommerfeld_coefficient_mj_per_k2_and_mole_of_atoms": 2.8, "by_depth_below_the_fermi_level_per_ev_and_atom": {"0.5 eV": 1.36, "1 eV": 1.33, "1.5 eV": 1.07, "2 eV": 0.88, "2.5 eV": 0.7, "3 eV": 0.43, "3.5 eV": 0.23, "4 eV": 0.16, "4.5 eV": 0.11, "5 eV": 0.08, "5.5 eV": 0.04, "6 eV": 0.03, "6.5 eV": 0.0, "7 eV": 0.0, "7.5 eV": 0.0, "8 eV": 0.0}}, "thermodynamics": {"method": "Our harmonic sums over the modes of cells 1 and 2, in r²SCAN without spin, by our plane-wave PAW DFT code, at constant volume and with no part for electrons or spins.", "known_error": "They weren't checked against measurements. They leave out anharmonicity, expansion, the glass transition and the configurational entropy.", "heat_capacity_j_per_g_k": {"100 K": 0.263, "150 K": 0.318, "200 K": 0.343, "250 K": 0.356, "300 K": 0.364, "400 K": 0.372, "500 K": 0.376, "600 K": 0.378}, "vibrational_entropy_at_300_k_j_per_k_and_mole_of_atoms": 38.0, "zero_point_energy_mev_per_atom": 27.4}, "notes_on_the_results": {"caution": ["Some or all of this alloy's cells have partly unmixed, into domains about as wide as a cell. So the values can depend on the cell's size, and needn't be a uniform glass's."]}, "run_times": ["r²SCAN ground state and Kubo–Greenwood sums in our DFT code, 6 runs (100 atoms): 647 to 724 s each on 16 vCPUs (AMD EPYC).", "r²SCAN relaxation, perturbation theory and Allen–Feldman sums in our DFT code, 2 runs (100 atoms): 4,783 to 5,243 s each on 16 vCPUs (AMD EPYC)."]}